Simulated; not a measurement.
{"formula": "FeWO3F2", "space_group": "Cmcm", "property": "magnetic ordering temperature, exchange couplings and magnons", "method": {"name": "r²SCAN+U (U = 2.5 eV on Fe and 3 eV on W) fit to collinear orders' energies, with a classical Monte Carlo", "program": "The DFT code and UppASD 6.0.2", "known_error": "On oxides and fluorides with a U it was mostly too low, and came within a quarter of the measured ordering temperature for 7 of 9 in our first test but only 1 of 11 in a second, where it gave 0.1 to 2 times the measured one, and it was far too high for a ferromagnetic iodide."}, "notes": ["These values belong to the calculated collinear order, which may well not be the real one, and another order would have others.", "The couplings are from the energies of collinear orders, with the relaxed crystal held. 14 runs were made, in cells of up to 28 atoms. The k-meshes have 30 to 60 points.", "The model leaves out anisotropy, which can hold a collinear order against a small gain.", "The Curie–Weiss temperature is much rougher than an ordering temperature, and can have the wrong sign where couplings compete.", "A coupling's neighbours are the number of such pairs that an atom of its first site has, on average.", "With the same couplings, quantum spins S would have mean-field and Curie–Weiss temperatures (S + 1)/S times as large as these classical ones.", "With a U the couplings and magnons may still be too strong. Classical spins order too low, which can hide that in the temperature.", "The values leave out spin–orbit coupling.", "The remaining notes are on the crystal's structure and ground state.", "In our tests on oxides, the gap in r²SCAN with a U missed measured ones by 0.5 eV on average, and was about as often too wide as too narrow.", "r²SCAN+U can choose the wrong magnetic order, or give one to a crystal that really has none."], "structure": {"cell": {"a": 3.66, "b": 10.202, "c": 9.723}, "sites": [["Fe", "4a", 0, 0, 0], ["W", "4c", 0, 0.2713, 0.25], ["O", "4c", 0, 0.8149, 0.25], ["O", "8f", 0, 0.1616, 0.111], ["F", "8f", 0, 0.431, 0.1103]], "relaxed_in": "r²SCAN+U (U = 2.5 eV on Fe and 3 eV on W)", "starting_structure": "a calculated one from the Open Quantum Materials Database"}, "values": {"neel_temperature_K": null, "mean_field_temperature_K": 15, "curie_weiss_temperature_K": -17, "model_keeps_the_order": false, "magnon_bandwidth_meV": null, "mean_spins_with_what_they_induce_μB": {"Fe": 4.0}, "chief_couplings": [{"pair": "Fe–Fe", "distance_Å": 3.66, "neighbours": 2, "spins": "opposed", "J_meV": -0.95}, {"pair": "Fe–Fe", "distance_Å": 4.86, "neighbours": 2, "spins": "opposed", "J_meV": -1.03}, {"pair": "Fe–Fe", "distance_Å": 5.42, "neighbours": 4, "spins": "half opposed", "J_meV": -0.01}, {"pair": "Fe–Fe", "distance_Å": 6.09, "neighbours": 4, "spins": "parallel", "J_meV": 0.0}, {"pair": "Fe–Fe", "distance_Å": 7.28, "neighbours": 8, "spins": "half opposed", "J_meV": -0.04}]}, "ground_state": {"method": "r²SCAN+U", "program": "dft", "energy_above_hull_meV_per_atom": 6, "magnetic_order": "antiferromagnetic"}, "notes_on_the_results": {"notes": ["They are fitted to E = −Σ J e·e over pairs of unit vectors, so a positive J favours parallel spins. There are 5 couplings, out to 7.3 Å, which take in those of longer bonds. The model lacks a coupling between spins two steps apart along a row of neighbours, at 7.3 Å, which no order in a merely doubled cell can show. The fit misses the energies by 0.00 meV per spin, where those energies span 4.2 meV per spin.", "All of one atom's couplings add up to: Fe +3.96 meV. In such a sum each counts as positive where it favours this order. In the model, parallel spins lie 4.2 meV per spin above this order, with the structure held.", "Cooling periodic samples in UppASD finds nothing that counts as another order, but minimising the model's energy in our own scripts finds a coplanar state, such as a spiral, under 0.01 meV per spin below this order. That gain is 0.2% of that state's energy. In that state the Fe–Fe pairs at 7.28 Å that are parallel in this order have a mean cosine of −0.04, and the Fe–Fe pairs at 7.28 Å that are opposed in this order have a mean cosine of −0.04.", "In a classical Monte Carlo (UppASD) a sample that wasn't shaped for the lower state orders at 7.2 K, against 15 K in mean field. Since that state isn't the collinear order that was calculated, only the mean-field figure, which is nearly the same for both, is given as a value. In one direction the order has next to no stiffness, so the Monte Carlo's figure depends much on the shape of the sample that was simulated, and isn't given as a value.", "The remaining notes are on the crystal's structure and ground state.", "The crystal's relaxation began in space group P2_1/m with 14 atoms in the primitive cell, and ended within 0.03 Å of the higher symmetry of space group Cmcm."]}, "run_times": {"this_property": ["r²SCAN+U single point, 12 runs (28 atoms, spin-polarised): from 12 s (32 k-points) to 32 s (45 k-points) on 16 vCPUs (AMD EPYC), summing to 3.6 min.", "r²SCAN+U single point, 2 runs (14 atoms, 60 k-points, spin-polarised): 20 to 23 s each on 4 vCPUs (AMD EPYC).", "UppASD, classical Heisenberg Monte Carlo temperature scan with the model's ground state and spin waves (4 spins and 40 couplings per cell, supercells of some thousands of spins): 28 s on 16 vCPUs (AMD EPYC).", "Together these used 68 vCPU-minutes."]}}